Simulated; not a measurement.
{"formula": "Sr3Pt7Au2", "space_group": "R-3m", "property": "Bader charges", "method": {"name": "r²SCAN, with Bader's analysis of the density", "program": "our DFT code", "known_error": "In our tests on over 100 crystals, our DFT code's and VASP's mean charges of an element differed by 0.01 e in the median, and by about 0.3 e at most, in perchlorates, where our DFT code's match a calculation with all the electrons."}, "notes": ["Sites are numbered by element in the order of the structure's list, and are given only where an element's atoms differ by 0.05 e or more.", "A Bader charge is not an oxidation state: in a salt it's usually smaller, and in an alloy it also counts how the atoms share the space.", "Our own script averages the atoms' charges, and gives any maximum of the density on a bond between two like atoms of a non-metal or metalloid to those atoms.", "Electrons between the atoms, as in an electride, count as an atom's unless the density has a maximum there.", "The values leave out spin–orbit coupling."], "values": {"mean_charges_e": {"Sr": 1.43, "Pt": -0.53, "Au": -0.28}, "charges_of_unlike_sites_e": {"Sr1": 1.49, "Sr2": 1.4}, "mean_basin_volumes_Å3": {"Sr": 16.9, "Pt": 21.0, "Au": 19.8}}, "structure": {"cell": {"a": 5.515, "c": 27.004}, "sites": [["Sr", "3a", 0, 0, 0], ["Sr", "6c", 0, 0, 0.1412], ["Pt", "3b", 0, 0, 0.5], ["Pt", "18h", 0.1658, 0.8342, 0.2486], ["Au", "6c", 0, 0, 0.3327]], "relaxed_in": "r²SCAN", "starting_structure": "a calculated one from the Alexandria database"}, "ground_state": {"method": "r²SCAN", "program": "our DFT code", "energy_above_hull_meV_per_atom": 0, "magnetic_order": "none"}, "run_times": {"this_property": ["Our DFT code, r²SCAN single point with Bader charges (12 atoms, 392 k-points): 46 s on 4 vCPUs (Intel Xeon)."]}}